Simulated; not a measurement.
{"formula": "BaSrAl2", "space_group": "Amm2", "property": "electric field gradients and quadrupole couplings", "method": {"name": "r²SCAN", "program": "dft", "known_error": "In our tests on 74 crystals, none a known magnet or with a U, 83 quadrupole couplings lay typically 10% from the measured ones, but small ones can be far off, and in four salts with nearly degenerate d orbitals Fe's Mössbauer splittings were mostly 1.6 to 3 times too large."}, "notes": ["The gradients are for atoms at rest. Vzz is the tensor's principal value of largest size. A coupling is the size of eQVzz/h, for the isotope's tabulated quadrupole moment Q (Stone, IAEA, INDC(NDS)-0833, 2021). A site's number counts its element's sites in the structure's order.", "The gradients are those of the magnetic state, whose order, uneven filling of the orbitals or slight distortion can give a site a gradient or an asymmetry that the structure's symmetry forbids. Where it makes a site's atoms differ, the largest is given. An NQR line leaves out the hyperfine field of that order, which would split it."], "caution": "Some of these results are doubtful; see the notes after them.", "structure": {"cell": {"a": 4.606, "b": 5.124, "c": 12.331}, "sites": [["Ba", "2a", 0, 0, 0], ["Sr", "2b", 0.5, 0, 0.2829], ["Al", "2a", 0, 0, 0.701], ["Al", "2b", 0.5, 0, 0.594]], "relaxed_in": "r²SCAN", "starting_structure": "a calculated one from the Alexandria database"}, "values": {"sites": {"Ba": {"Vzz_1e21_V_per_m2": -2.92, "asymmetry": 0.75, "isotope": "137Ba", "quadrupole_coupling_size_MHz": 16.6, "highest_NQR_line_MHz": 9.07}, "Sr": {"Vzz_1e21_V_per_m2": 1.62, "asymmetry": 0.03, "isotope": "87Sr", "quadrupole_coupling_size_MHz": 11.9, "highest_NQR_line_MHz": 1.99}, "Al1": {"Vzz_1e21_V_per_m2": -1.56, "asymmetry": 0.22, "Vzz_axis": "along a", "isotope": "27Al", "quadrupole_coupling_size_MHz": 5.54, "highest_NQR_line_MHz": 1.65}, "Al2": {"Vzz_1e21_V_per_m2": -1.61, "asymmetry": 0.71, "Vzz_axis": "along a", "isotope": "27Al", "quadrupole_coupling_size_MHz": 5.72, "highest_NQR_line_MHz": 1.59}}}, "ground_state": {"method": "r²SCAN", "program": "dft", "energy_above_hull_meV_per_atom": 69, "magnetic_order": "ferromagnetic", "kind_of_order_is_decided_in_this_method": false}, "notes_on_the_results": {"notes": ["By Löwdin's projections, Al1's p orbital along the axis of Vzz holds 0.79 electrons, and the two across it 0.81 each on average; Al2's p orbital along the axis of Vzz holds 0.76 electrons, and the two across it 0.82 each on average. These counts move charge from anions to cations, so they compare only between sites with like neighbours, and to about 0.03 electron. In our tests an imbalance of under 0.2 electron followed the gradient poorly.", "At Ba and Sr, a coarser mesh of k-points may change the gradient by up to a quarter, or by 0.04 × 10²¹ V/m² where it is small.", "The remaining notes are on the crystal's structure and ground state.", "Another structure of this formula, one from Alexandria in space group Cmcm, lies 54 meV per atom below the crystal.", "The magnetic order is undecided, since no order with opposed spins was tried. DFT often gives a metal weak moments that the real one lacks, so this one's may not be real."]}, "run_times": {"this_property": ["r²SCAN single point with electric field gradients, 2 runs (4 atoms, spin-polarised): 2.1 min (2,646 k-points) and 3.6 min (6,912 k-points) on 16 vCPUs (Intel Xeon).", "r²SCAN single point (4 atoms, 1,600 k-points, spin-polarised): 41 s on 16 vCPUs (AMD EPYC).", "Together these used 1.7 vCPU-hours."]}}